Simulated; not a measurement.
{"formula": "La3FeGaS7", "space_group": "P6_3", "property": "Bader charges", "method": {"name": "r²SCAN, with Bader's analysis of the density", "program": "our DFT code", "known_error": "In our tests on over 100 crystals, our DFT code's and VASP's mean charges of an element differed by 0.01 e in the median, and by about 0.3 e at most, in perchlorates, where our DFT code's match a calculation with all the electrons."}, "notes": ["Sites are numbered by element in the order of the structure's list, and are given only where an element's atoms differ by 0.05 e or more.", "A Bader charge is not an oxidation state: in a salt it's usually smaller, and in an alloy it also counts how the atoms share the space.", "Our own script averages the atoms' charges, and gives any maximum of the density on a bond between two like atoms of a non-metal or metalloid to those atoms.", "The remaining notes are on the crystal's structure and ground state.", "r²SCAN can choose the wrong magnetic order, or give one to a crystal that really has none."], "caution": "The crystal's structure or ground state is in some doubt; see the notes after the results.", "structure": {"cell": {"a": 10.195, "c": 6.094}, "sites": [["La", "6c", 0.1425, 0.3737, 0], ["Fe", "2a", 0, 0, 0.2074], ["Ga", "2b", "1/3", "2/3", 0.5801], ["S", "2b", "1/3", "2/3", 0.2133], ["S", "6c", 0.0885, 0.2287, 0.4512], ["S", "6c", 0.0983, 0.5792, 0.7264]], "relaxed_in": "r²SCAN", "starting_structure": "a measured one from the Crystallography Open Database"}, "values": {"mean_charges_e": {"La": 1.95, "Fe": 1.08, "Ga": 1.31, "S": -1.18}, "charges_of_unlike_sites_e": {"S1": -1.15, "S2": -1.23, "S3": -1.13}, "mean_basin_volumes_Å3": {"La": 20.8, "Fe": 10.9, "Ga": 11.8, "S": 27.0}}, "ground_state": {"method": "r²SCAN", "program": "our DFT code", "energy_above_hull_meV_per_atom": 0, "magnetic_order": "antiferromagnetic", "kind_of_order_is_decided_in_this_method": false}, "notes_on_the_results": {"notes": ["The remaining notes are on the crystal's structure and ground state.", "The magnetic order is undecided, since the states that were compared may fill their orbitals differently.", "A distortion to a lower symmetry strains the crystal by up to 0.6% and shifts atoms by up to 0.04 Å, which is averaged out in the structure that is given.", "Without a U, the gap in r²SCAN of a compound with moments on an open d shell can be several times too narrow."]}, "run_times": {"this_property": ["Our DFT code, r²SCAN single point with Bader charges (24 atoms, 80 k-points, spin-polarised): 81 s on 16 vCPUs (AMD EPYC)."]}}